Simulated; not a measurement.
{"formula": "Ba3Al2Te6", "space_group": "C2/c", "property": "electric field gradients and quadrupole couplings", "method": {"name": "r²SCAN+rVV10", "program": "dft", "known_error": "In our tests on 74 crystals, 83 quadrupole couplings of various elements lay typically 10% from the measured ones, and within 25% four times in five, though small ones can be far off."}, "notes": ["The gradients are for atoms at rest. Vzz is the tensor's principal value of largest size. A coupling is the size of eQVzz/h, for the isotope's tabulated quadrupole moment Q (Stone, IAEA, INDC(NDS)-0833, 2021). A site's number counts its element's sites in the structure's order.", "Spin–orbit coupling is left out, which can move the gradients at and beside Te. In our tests it moved some heavy elements' by next to nothing, and Bi's in Bi₂Se₃ by over half.", "The remaining notes are on the crystal's structure and ground state.", "The gap in r²SCAN+rVV10 is typically 20 to 30% too narrow, by our tests.", "With spin–orbit coupling a gap in r²SCAN+rVV10 is usually too narrow, so it needn't be nearer the real one than the gap without."], "caution": "Some of these results are doubtful; see the notes after them.", "structure": {"cell": {"a": 10.109, "b": 15.879, "c": 10.106, "beta": 91.18}, "sites": [["Ba", "4e", 0, 0.0353, 0.25], ["Ba", "8f", 0.0896, 0.3598, 0.0144], ["Al", "8f", 0.1842, 0.1614, 0.5623], ["Te", "8f", 0.0683, 0.1392, 0.9581], ["Te", "8f", 0.1774, 0.4575, 0.3288], ["Te", "8f", 0.2189, 0.3091, 0.6768]], "relaxed_in": "r²SCAN+rVV10", "starting_structure": "a guess, made by putting other elements into a known structure and scaling its cell"}, "values": {"sites": {"Ba1": {"Vzz_1e21_V_per_m2": -6.3, "asymmetry": 0.84, "isotope": "137Ba", "quadrupole_coupling_size_MHz": 35.9, "highest_NQR_line_MHz": 20.0}, "Ba2": {"Vzz_1e21_V_per_m2": 5.7, "asymmetry": 0.52, "isotope": "137Ba", "quadrupole_coupling_size_MHz": 32.5, "highest_NQR_line_MHz": 17.0}, "Al": {"Vzz_1e21_V_per_m2": -1.23, "asymmetry": 0.74, "Vzz_axis": "at 20° to its shortest bond (to Te)", "isotope": "27Al", "quadrupole_coupling_size_MHz": 4.37, "highest_NQR_line_MHz": 1.21}, "Te1": {"Vzz_1e21_V_per_m2": 24.2, "asymmetry": 0.39}, "Te2": {"Vzz_1e21_V_per_m2": 24.1, "asymmetry": 0.02}, "Te3": {"Vzz_1e21_V_per_m2": -20.7, "asymmetry": 0.03}}}, "ground_state": {"method": "r²SCAN+rVV10", "program": "dft", "energy_above_hull_meV_per_atom": 28, "magnetic_order": "none"}, "notes_on_the_results": {"notes": ["By Löwdin's projections, Al's p orbital along the axis of Vzz holds 0.66 electrons, and the two across it 0.61 each on average. These counts move charge from anions to cations, so they compare only between sites with like neighbours, and to about 0.03 electron. In our tests an imbalance of under 0.2 electron followed the gradient poorly.", "Where the asymmetry is near 1, Vzz's sign and axis say little.", "The remaining notes are on the crystal's structure and ground state.", "The ground state's band edges weren't searched for again with spin–orbit coupling, so its gap with that may be too wide."]}, "run_times": {"this_property": ["r²SCAN+rVV10 single point with electric field gradients (22 atoms, 48 k-points): 20 s on 16 vCPUs (AMD EPYC).", "r²SCAN+rVV10 single point (22 atoms, 48 k-points): 33 s on 16 vCPUs (AMD EPYC).", "Together these used 14 vCPU-minutes."]}}